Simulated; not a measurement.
{"formula": "Ag6GeO4(SeO4)", "space_group": "I4_1/amd", "property": "electronic permittivity and Born charges", "method": {"name": "HSE06 perturbation theory, with the ions held, on the structure from r²SCAN", "program": "dft", "known_error": "In our tests of HSE06 on 19 crystals without moments, the electronic permittivity was typically 2% from the measured one, and at worst 35% too low."}, "notes": ["HSE06, or a U, can also open a gap in a crystal that is really a metal, and an insulator's response then doesn't apply to it.", "The indices and the reflectance, at normal incidence, hold well below the gap and above the vibrations, and the polarisability is by Clausius and Mossotti's relation. A single permittivity is a mean over directions, and the single index and the reflectance follow from the mean electronic permittivity. The principal indices are listed lowest first, and the birefringence is their spread.", "Tensors have x along a and y in the plane of a and b, and a Born tensor is that of the atom at its site's listed position, with a row for each direction of the field. An element's sites are numbered in the structure's order.", "The structure's stability wasn't tested in HSE06.", "The remaining notes are on the crystal's structure and ground state.", "r²SCAN puts Cu's and Ag's filled d levels too high, so such a compound's gap is typically 0.8 to 1.5 eV too narrow, and can close."], "caution": "Some of these results are doubtful; see the notes after them.", "values": {"electronic_permittivity": 4.46, "refractive_index": 2.11, "principal_refractive_indices": [2.105, 2.116, 2.116], "birefringence": 0.01, "reflectance_below_the_gap": 0.128, "electronic_polarisability_Å3_per_formula_unit": 29.4, "electronic_permittivity_tensor": [[4.48, 0, 0], [0, 4.48, 0], [0, 0, 4.43]], "born_charges_e": [{"site": "Ag1", "mean": 1.55, "tensor": [[1.4, 0, 0], [0, 1.78, 0], [0, 0, 1.46]]}, {"site": "Ag2", "mean": 1.16, "tensor": [[1.19, 0, 0], [0, 1.19, -0.55], [0, -0.71, 1.1]]}, {"site": "Ge", "mean": 2.54, "tensor": [[2.04, 0, 0], [0, 2.04, 0], [0, 0, 3.54]]}, {"site": "Se", "mean": 3.6, "tensor": [[3.85, 0, 0], [0, 3.85, 0], [0, 0, 3.1]]}, {"site": "O1", "mean": -1.73, "tensor": [[-1.65, 0, 0], [0, -1.55, 0.19], [0, -0.17, -2.0]]}, {"site": "O2", "mean": -1.74, "tensor": [[-1.63, 0, 0], [0, -2.08, 0.55], [0, 0.33, -1.49]]}]}, "structure": {"origin_choice": 2, "cell": {"a": 7.08, "c": 18.338}, "sites": [["Ag", "8e", 0, 0.25, 0.1104], ["Ag", "16f", 0.2047, 0, 0], ["Ge", "4a", 0, 0.75, 0.125], ["Se", "4b", 0, 0.25, 0.375], ["O", "16h", 0, 0.0455, 0.8201], ["O", "16h", 0, 0.0582, 0.4262]], "relaxed_in": "r²SCAN", "starting_structure": "a guess, made by putting other elements into another crystal's structure, and relaxing or resizing it with learned potentials"}, "ground_state": {"method": "r²SCAN", "program": "dft", "energy_above_hull_meV_per_atom": 0, "magnetic_order": "none"}, "notes_on_the_results": {"notes": ["The crystal has no gap in r²SCAN, and a separate run found one of 0.72 eV in HSE06.", "Where the gap without exact exchange is narrow or closed, as it is here, HSE06's electronic permittivity can be far off."]}, "run_times": {"this_property": ["HSE06 single point (32 atoms, 3×3×3 k-mesh): 38 s on 16 vCPUs (AMD EPYC).", "HSE06 DFPT permittivity and Born charges with their ground state (32 atoms, 3×3×3 k-mesh): 21 min on 32 vCPUs (AMD EPYC).", "Together these used 11 vCPU-hours."]}}